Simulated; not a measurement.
{"formula": "NbFeOsAl", "space_group": "F-43m", "property": "Mössbauer parameters", "of": {"nucleus": "57Fe"}, "method": {"name": "r²SCAN", "program": "dft", "known_error": "In our tests its isomer shifts missed 37 measured ones by 0.07 mm/s on average, and its splittings were typically a quarter off, but far more in FeSi, FeP and FeSe and where d orbitals are nearly degenerate."}, "notes": ["The parameters are for atoms at rest. Velocities are for the γ ray of 14.41 keV.", "The isomer shift is against α-iron, at room temperature, from the density at the nucleus by a straight line that is fitted to the measured shifts of 37 sites.", "The values leave out spin–orbit coupling.", "The remaining notes are on the crystal's structure and ground state.", "r²SCAN puts the magnetic metals Cr, Fe and Co too low in energy beside many of their compounds, so one that has been made can seem unstable, most of all where that element is among its competing phases.", "In an intermetallic compound, boride, carbide or silicide of a transition metal, the gap in r²SCAN can be too wide as well as too narrow."], "values": {"sites": {"Fe": {"isomer_shift_mm_per_s": 0.24, "quadrupole_splitting_mm_per_s": 0}}}, "structure": {"cell": {"a": 6.063}, "sites": [["Nb", "4a", 0, 0, 0], ["Fe", "4c", 0.25, 0.25, 0.25], ["Os", "4d", 0.75, 0.75, 0.75], ["Al", "4b", 0.5, 0.5, 0.5]], "relaxed_in": "r²SCAN", "starting_structure": "a calculated one from the Open Quantum Materials Database"}, "ground_state": {"method": "r²SCAN", "program": "dft", "energy_above_hull_meV_per_atom": 14, "magnetic_order": "none"}, "notes_on_the_results": {"notes": ["By Löwdin's projections, Fe's d orbitals hold 6.99 electrons. These counts move charge from anions to cations, so they compare only between sites with like neighbours, and to about 0.03 electron."]}, "run_times": {"this_property": ["r²SCAN single point with electric field gradients (4 atoms, 9×9×9 k-mesh): 3 s on 4 vCPUs (AMD EPYC).", "r²SCAN single point (4 atoms, 9×9×9 k-mesh): 3 s on 4 vCPUs (AMD EPYC).", "Together these used 24 vCPU-seconds."]}}